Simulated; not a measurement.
{"formula": "RhPtCuGa", "space_group": "F-43m", "property": "optical response and colour of a metal", "method": {"name": "r²SCAN", "program": "dft", "known_error": "In our tests on 21 metals, its reflectance near 633 nm missed the measured one by 4 percentage points in the median, but by 19 to 28 in copper, TiN and AuAl₂, and in an earlier test by 38 in VN."}, "notes": ["The spectrum is that of independent particles, without local fields or spin–orbit coupling. The free electrons' damping isn't calculated, but taken as 0.1 eV. The transitions between bands are smeared by 0.1 eV, and their lifetimes, which would smooth peaks and dips, are left out.", "A reflectance is a flat surface's at normal incidence, and the colour is that of its mirror reflection in daylight. They and ε are means over polarisations. The film is free-standing and has that mean ε, and the sunlight is AM1.5G. The sphere is far smaller than the wavelength, and a value for a range is a mean over photon energy. The dip is the lowest clear local minimum from 390 to 750 nm, and its place is only rough.", "r²SCAN puts the filled d bands of Cu too high, so any transitions from them begin too low, in a true metal by some tenths of an eV.", "The lowest plasmon is taken as the first energy at which ε₁ rises through zero with an ε₂ under 2, or under 5 if that zero is sharp. The strongest peak of energy loss can lie far higher. Over 8 eV ε₁ often grazes zero, so the plasmon can be many eV wide, and another zero could have counted. Its energy hasn't been tested against measurement."], "structure": {"cell": {"a": 5.991}, "sites": [["Rh", "4a", 0, 0, 0], ["Pt", "4b", 0.5, 0.5, 0.5], ["Cu", "4c", 0.25, 0.25, 0.25], ["Ga", "4d", 0.75, 0.75, 0.75]], "relaxed_in": "r²SCAN", "starting_structure": "a calculated one from the Alexandria database"}, "values": {"unscreened_plasma_energy_of_free_electrons_eV": 5.34, "lowest_plasmon_eV": 18.67, "interband_onset_eV": null, "reflectance_percent": {"450 nm": 50, "550 nm": 56, "633 nm": 56, "650 nm": 54}, "permittivity_at_633_nm": {"ε1": 1.1, "ε2": 24}, "dip_in_reflectance": {"wavelength_nm": 670, "reflectance_percent": 53}, "interband_ε2": {"0.5 eV": 15, "0.75 eV": 20, "1 eV": 24, "1.25 eV": 29, "1.5 eV": 24, "2 eV": 23, "3 eV": 13, "5 eV": 6.3}, "colour_CIELAB": {"L*": 79, "a*": 0, "b*": 6, "C*": 6}, "sunlight_absorbed_by_an_opaque_piece_percent": 42, "daylight_through_a_10_nm_film_percent": 24, "absorption_of_a_small_sphere_in_water_um2_per_um3": {"400 to 700 nm": 16, "700 to 1350 nm": 5.6}, "mean_interband_ε2_from_800_to_2500_nm": 23}, "ground_state": {"method": "r²SCAN", "program": "dft", "energy_above_hull_meV_per_atom": 0, "magnetic_order": "none"}, "notes_on_the_results": {"notes": ["The mean ε₁ first rises through zero at 1.02 eV, but with an ε₂ of 27 that is too damped to count as a plasmon. The lowest zero that is sharp, or has little loss, is the plasmon at 18.67 eV.", "Up to 8 eV, the mean ε₂ of the transitions between bands has local peaks of 29 at 1.2 eV and 8.1 at 5.9 eV. It is already over 1 at 0.3 eV, the lowest energy that is looked at, so no onset is given. A clear window, in which it stays under 1 just above the plasmon, is looked for only where the plasmon lies under 5 eV.", "The absorption of a small sphere of it in water has no strong, clear peak between 0.5 and 5 eV, but rises to 63 μm² per μm³ by 5 eV. The sphere's plasmon needs ε₁ near −3.5 and a small ε₂."]}, "run_times": {"this_property": ["r²SCAN single point with independent-particle optics (4 atoms, 10×10×10 k-mesh, 28 empty bands): 86 s on 4 vCPUs (AMD EPYC)."]}}